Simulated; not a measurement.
{"formula": "Ag2SeO3", "space_group": "P2_1/c", "property": "doping limits", "method": {"name": "r²SCAN supercells of the charged native defects, at one k-point, corrected for their size, and set against HSE06's band edges", "program": "VASP 6.6.1, with our DFT code for the band edges and the permittivity, and pydefect 0.10.1 for the correction", "known_error": "Where two crystals' limits differed by 0.75 eV or more, the one with the lower value had reached the higher measured carrier density in 26 of 26 p-type pairs, mostly against three oxides, and 36 of 47 n-type ones, and in wide gaps the limits can be too hopeful by 0.7 eV or more."}, "notes": ["The limits are from vacancies of Ag, Se and O; the vacancy of a whole SeO₃ ion; interstitial Ag, Se and O; the antisites O on Ag, O on Se, Ag on O, Se on O, Se on Ag and Ag on Se. Net charges are in brackets, with any spin. With its electrons paired, each is taken at its usual charges, or, if it has none, at growing charges of both signs, up to one that is too great for it, and beyond 4 only as far as its ions' full charges lead. Unpaired electrons are tried where one of those states has a level for them. A listed state needn't be the defect's stable one anywhere in the gap, and at a high charge may include carriers that the host traps beside it. No molecular ion was calculated as an interstitial. The supercell has 96 atoms, and its images lie 11.9 Å apart. There, at one mean-value k-point, away from Γ, VASP relaxed 130 defect structures with PBEsol, and then, with r²SCAN, each defect's best at each charge that it held. A relaxation stops, often at its first step in the second functional, once it is predicted to gain under 4 meV more in the first or 8 meV in the second, and that gain is counted. One that runs out of steps may have up to 50 meV left. The size correction (after Kumagai and Oba) uses a static permittivity of 8.4 to 11.7 by axis.", "A limit is the Fermi level at which the first of these native defects costs nothing, and says nothing of whether a dopant dissolves or is shallow.", "The remaining notes are on the crystal's structure and ground state.", "r²SCAN puts Cu's and Ag's filled d levels too high, so such a compound's gap is typically 0.8 to 1.5 eV too narrow, and can close."], "caution": "Some of these results are doubtful; see the notes after them.", "values": {"host_band_gap_eV": 3.35, "p_type_limit_above_valence_band_eV": null, "n_type_limit_below_conduction_band_eV": 1.36, "growth_for_these_limits": "the one that needs the least gas"}, "structure": {"cell": {"a": 4.821, "b": 10.358, "c": 6.986, "beta": 89.7}, "sites": [["Ag", "4e", 0.2293, 0.0848, 0.1271], ["Ag", "4e", 0.2217, 0.7492, 0.0965], ["Se", "4e", 0.2515, 0.0924, 0.6578], ["O", "4e", 0.1034, 0.6064, 0.8557], ["O", "4e", 0.2739, 0.5347, 0.313], ["O", "4e", 0.3124, 0.2186, 0.812]], "relaxed_in": "r²SCAN", "starting_structure": "a calculated one from the Materials Project"}, "ground_state": {"method": "r²SCAN", "program": "our DFT code", "energy_above_hull_meV_per_atom": 0, "magnetic_order": "none"}, "notes_on_the_results": {"notes": ["Aligned by the mean electrostatic potential, HSE06's valence-band top lies 0.82 eV below r²SCAN's, and its conduction-band bottom 0.35 eV above r²SCAN's, whose gap is 2.18 eV with the supercell's settings. The chemical potentials are bounded by the crystal's competing phases, calculated in our DFT code with r²SCAN at 0 K, and by O₂ at 1000 K and 1 bar, with free energies from CODATA and the NIST-JANAF tables. Any lower form of its own formula is ignored.", "p-type limit: not settled, since the whole cell rearranged around one form of the O vacancy (2+), one form of Ag on O (3+) and Se on Ag (5+), which might pin first. The structures that did settle put it at 0.48 eV or more, counted from the valence-band top into the gap. With the Fermi level at that value, the O vacancy (2+) costs nothing. This is with chemical potentials, counted from the elements at 0 K, of 0.00 eV for Ag, −0.40 eV for Se and −0.99 eV for O, in equilibrium with elemental Ag and solid Ag₂Se from the Materials Project. By these energies the crystal can't form from O₂ at 1000 K and 1 bar (−1.10 eV for O), so the growth that needs the least of that gas is taken, whether or not it is the best. For p-type doping it is usually the worst.", "In that growth, with the Fermi level at the valence-band top, the formation energies, in the order in which the donors would pin it, are −0.96 eV for the O vacancy (2+), −0.38 eV for interstitial Ag (+), −1.11 eV for Ag on O (3+), −0.72 eV for Ag on O (2+, spin 1/2), −0.86 eV for Se on Ag (3+), −0.13 eV for Se on O (+, spin 1/2), 0.01 eV for interstitial Se (2+, spin 1), 0.55 eV for interstitial Se (3+, spin 1/2), 0.25 eV for Ag on O (+), 1.37 eV for interstitial Se (4+), 0.96 eV for Se on O (2+), 0.56 eV for interstitial Se (+, spin 1/2), 1.71 eV for Se on O (3+, spin 1/2), 5.12 eV for O on Ag (3+), 2.31 eV for O on Ag (+) and 5.08 eV for O on Se (+, spin 1/2). Where a defect costs more at a greater charge, by these energies it never takes that charge with the Fermi level in the gap. For the SeO₃ vacancy (2+) and interstitial Se (6+) there is only a rough estimate from PBEsol, by which each would pin the Fermi level later. Around the O vacancy (2+), its nearest Se (at first 1.72 Å away) moves about 0.5 Å outwards.", "n-type limit: 1.36 eV, counted from the conduction-band bottom into the gap. With the Fermi level there, the Ag vacancy (−) costs nothing. This is in the same growth.", "In that growth, with the Fermi level at the conduction-band bottom, the formation energies, in the order in which the acceptors would pin it, are −1.36 eV for the Ag vacancy (−), −0.49 eV for interstitial O (2−), −0.78 eV for the Se vacancy (4−), −0.20 eV for Ag on Se (3−), 0.07 eV for the Se vacancy (3−, spin 1/2), 0.28 eV for Se on O (2−), 0.82 eV for Ag on Se (2−, spin 1/2), 0.94 eV for interstitial O (−, spin 1/2), 1.06 eV for Se on O (−, spin 1/2), 2.47 eV for O on Se (2−), 1.24 eV for O on Ag (−), 1.39 eV for Ag on O (−) and 3.58 eV for O on Se (−, spin 1/2). For a lower form of O on Ag (−), O on Ag (3−), O on Se (4−), O on Se (6−), Ag on O (3−), Ag on Se (4−) and Se on O (4−) there is only a rough estimate from PBEsol, by which each would pin the Fermi level later. Around the Ag vacancy (−), its 5 nearest O (at first 2.31 to 2.70 Å away) move by up to 0.3 Å outwards.", "HSE06 often falls short in a gap this wide. DD-RSH-CAM, a hybrid whose exact exchange follows the crystal's screening in r²SCAN, puts the band edges 4.6 eV apart, by our DFT code and without spin–orbit coupling. In oxides that is often 0.5 eV or more too wide. With its edges in place of HSE06's, the same defects would give an n-type limit of 1.62 eV. In our tests on four oxides and nitrides, published n-type limits lay within about 0.2 eV of DD-RSH-CAM's, and three p-type ones between the two hybrids'.", "O on Ag (2+), O on Se (2+), Se on O (4+), Se on O (6+) and Se on O (5+) are left out, since each doesn't hold that charge here, and takes electrons from the valence band or from distant atoms. Whether a defect holds a charge was tested only in PBEsol or r²SCAN, so a state that is left out might be held with the Fermi level between r²SCAN's band edge and HSE06's. A hole or an electron in a wide orbital that is made of a band's own states is taken to move with that band's edge from r²SCAN to HSE06. The formation energies above include that change, which is 1.63 eV for interstitial Se (4+), 0.82 eV for interstitial Se (3+, spin 1/2), 3.26 eV for O on Ag (3+), 0.82 eV for O on Se (+, spin 1/2), 1.63 eV for Se on O (2+), 2.45 eV for Se on O (3+, spin 1/2) and 0.35 eV for Se on O (−, spin 1/2)."]}, "run_times": {"this_property": ["Our DFT code, r²SCAN single point (24 atoms, 36 k-points): 17 s on 4 vCPUs (AMD EPYC).", "Our DFT code, HSE06 single point with band energies (24 atoms, 45 k-points, bands at 3 k-points): 5.8 min on 16 vCPUs (AMD EPYC).", "Our DFT code, r²SCAN single point with band energies (24 atoms, 72 k-points, bands at 4 k-points): 13 s on 16 vCPUs (AMD EPYC).", "Our DFT code, r²SCAN DFPT Γ-point phonons, permittivity and Born charges with their ground state (24 atoms, 48 k-points, further k-points of its own for the field's response): 2.4 min on 16 vCPUs (AMD EPYC).", "pydefect, finite-size charge corrections, 161 runs: 2 to 4 s each on 4 vCPUs, summing to 7.5 min.", "Our DFT code, r²SCAN DFPT permittivity and Born charges with their ground state (24 atoms, 48 k-points, further k-points of its own for the field's response): 40 s on 16 vCPUs (AMD EPYC).", "Our DFT code, RPA@r²SCAN dielectric matrix at one q-point with its ground state (24 atoms, 2 k-points, 1,455 empty bands, 150 eV screening cutoff): 44 s on 16 vCPUs (AMD EPYC).", "Our DFT code, DD-RSH-CAM single point (24 atoms, 45 k-points): 4.6 min on 16 vCPUs (AMD EPYC).", "Our DFT code, DD-RSH-CAM's screened stand-in single point with band energies (24 atoms, 45 k-points, bands at 3 k-points): 6.7 min on 16 vCPUs (AMD EPYC).", "Its runs, timed or not, include those on the perfect crystal, and any on an element, but not those behind its hull of competing phases."]}}